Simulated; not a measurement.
{"formula": "TlNi(BO3)2", "space_group": "R-3", "property": "effective masses", "method": {"name": "r²SCAN+U without spin–orbit coupling or phonons, as the bare bands' conductivity masses, averaged over each edge's carriers at 300 K", "program": "The DFT code and BoltzTraP2 26.3.1", "known_error": "We have no test on magnets, whose masses depend strongly on the functional and the U."}, "notes": ["A carrier's mass is the harmonic mean over directions.", "The distance to the next band is the least at one k-point, among the states within 0.1 eV of the edge.", "The masses are averaged over magnetic domains.", "A density-of-states mass is that of one band with both spins which would hold as many carriers.", "The moments are held in their order, which a real crystal may have lost at 300 K. Another order, even of nearly the same energy, can halve or double a heavy mass.", "These masses can depend strongly on the U, and with the same U two codes differed by a quarter in one of our tests. Real carriers in such a crystal may hop as small polarons, which are left out.", "Coordinates of k are in the reciprocal axes of the conventional cell.", "The remaining notes are on the crystal's structure and ground state.", "In our tests on oxides, the gap in r²SCAN with a U missed measured ones by 0.5 eV on average, and was about as often too wide as too narrow.", "r²SCAN+U can choose the wrong magnetic order, or give one to a crystal that really has none."], "caution": "Some of these results are doubtful; see the notes after them.", "values": {"electron_mass_mₑ": 1.6, "electron_masses_by_direction_mₑ": {"in the ab plane": 1.4, "along c": 2.4}, "electron_density_of_states_mass_mₑ": 1.7, "effective_density_of_conduction_states_at_300_K_per_cm3": 5.6e+19, "conduction_bottom_at": "near k = (0.33, −0.15, 1.42)", "distance_to_the_next_conduction_band_of_its_spin_eV": 2.81, "distance_to_the_conduction_bottom_of_the_other_spin_eV": 1.97, "hole_mass_mₑ": 1.6, "hole_masses_by_direction_mₑ": {"in the ab plane": 1.5, "along c": 1.8}, "hole_density_of_states_mass_mₑ": 1.6, "effective_density_of_valence_states_at_300_K_per_cm3": 4.9e+19, "valence_top_at": "near k = (0.47, −0.22, 0.08)", "distance_to_the_next_valence_band_of_its_spin_eV": 0.52, "distance_to_the_valence_top_of_the_other_spin_eV": 0.42}, "structure": {"cell": {"a": 4.75, "c": 15.23}, "sites": [["Tl", "3a", 0, 0, 0], ["Ni", "3b", 0, 0, 0.5], ["B", "6c", 0, 0, 0.24], ["O", "18f", 0.0311, 0.3036, 0.2428]], "relaxed_in": "r²SCAN+U (U = 2.4 eV on Ni)", "starting_structure": "a calculated one from the Alexandria database"}, "ground_state": {"method": "r²SCAN+U", "program": "dft", "energy_above_hull_meV_per_atom": 48, "magnetic_order": "ferromagnetic", "kind_of_order_is_decided_in_this_method": false}, "notes_on_the_results": {"notes": ["The gap of these bands, 0.32 eV, is well under HSE06's, 1.71, but HSE06 can overstate the gaps of such compounds, so either may be the nearer.", "The real crystal may be a metal, without these band edges.", "The remaining notes are on the crystal's structure and ground state.", "The magnetic order is undecided, since the lowest states are too close to rank with confidence.", "A distortion to a lower symmetry strains the crystal by up to 2.9% and shifts atoms by up to 0.08 Å, which is averaged out in the structure that is given."]}, "run_times": {"this_property": ["r²SCAN+U single point with band energies, 6 runs (10 atoms, 432 k-points, spin-polarised): from 10 s (bands at 2 k-points) to 31 s (bands at 284 k-points) on 16 vCPUs, summing to 2.1 min.", "BoltzTraP2, band interpolation and Boltzmann transport (10 atoms, 3 bands, 791 irreducible k-points): 19 s on 4 vCPUs (AMD EPYC).", "Together these used 35 vCPU-minutes."]}}